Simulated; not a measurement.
{"material": "MoSeTe on ZrS₂", "family": "stacked monolayers of transition-metal dichalcogenides", "design": {"first": "ZrS2", "second": "MoSeTe"}, "what": "The band offsets of one monolayer on another. The barrier for an electron is the second sheet's conduction edge less the first's, and for a hole the first's valence edge less the second's. Where a sheet's two faces are of different elements, the one named last faces the other sheet. A polar sheet's free structure may be given either way up. No sheet's stability was tested. Structures are Cartesian, in Å.", "method": "Each free sheet is relaxed in r²SCAN+rVV10 within its structure type, after a rough relaxation in PBEsol. Its band edges against the vacuum are HSE06's, with r²SCAN's shift by spin–orbit coupling. A slightly strained common cell, relaxed in r²SCAN+rVV10, adds the dipole that joining makes. It stands for a twisted or incommensurate stack, on which the spacing and binding depend. The sheets' mixing of states and screening of each other are left out, as are excitons, and an alloy is one ordered cell. All is in VASP, without spin polarisation.", "check_against_measurements": {"summary": "Five measured barriers for electrons, all between dichalcogenides of Mo, W or Pt, were missed by 0.07 eV on average, and the difference between two that share a sheet by 0.13 eV, against 0.29 for predicting no change. Three are differences of excitons' energies that neglect their binding, so are probably too small (Baranowski 2017, Catanzaro 2023, Zhao 2024), one is converted from a valence offset (Li 2021, with Goryca 2019's gaps), and the only one from tunnelling spectra was missed by 0.26 eV (Zhang 2025). No polar sheet, no sheet of Zr, Hf or Pd, and no gap or binding energy was checked.", "properties": {"barrier for electrons": {"bar": "missed, with only five measured junctions and four independent changes, where it asks for six of each (their error in a change was 0.13 eV, against 0.29 for predicting none)", "least_change_taken_as_resolved": "0.3 eV"}}, "failed": {"barrier for holes": "an error in a change of 1.12 eV, against a bar of 0.35 and 1.07 for predicting no change, mostly through three doubtful measurements among nine"}}, "caution": "Some of these results are doubtful; see the notes after them.", "first": {"name": "ZrS2", "formula": "ZrS2", "structure_type": "octahedra, like CdI₂", "edges_against_the_facing_vacuum_eV": {"r2SCAN": {"valence": -6.782, "conduction": -5.244}, "HSE06": {"valence": -7.099, "conduction": -5.074}, "HSE06_with_spin_orbit_shift": {"valence": -7.056, "conduction": -5.076}}, "edges_in_this_cell's_zone": ["Γ", "M"], "gap_eV": 1.981, "least_direct_gap_eV": 2.562, "vacuum_rise_from_far_to_facing_side_eV": -0.0, "before_relaxing": {"symbols": ["S", "Zr", "S"], "cell": [[3.6751, 0.0, 0.0], [-1.83755, 3.18273, 0.0], [0.0, 0.0, 16.900193]], "positions": [[-0.0, 2.12182, 7.0], [0.0, 0.0, 8.450097], [1.83755, 1.06091, 9.900193]]}, "relaxed": {"symbols": ["S", "Zr", "S"], "cell": [[3.678316, 0.0, 0.0], [-1.839158, 3.185515, 0.0], [0.0, 0.0, 16.88292]], "positions": [[-0.0, 2.123677, 7.0], [-0.0, 0.0, 8.44146], [1.839158, 1.061838, 9.88292]]}}, "second": {"name": "MoSeTe", "formula": "MoTeSe", "structure_type": "trigonal prisms, like MoS₂", "edges_against_the_facing_vacuum_eV": {"r2SCAN": {"valence": -4.926, "conduction": -3.547}, "HSE06": {"valence": -5.104, "conduction": -3.388}, "HSE06_with_spin_orbit_shift": {"valence": -4.988, "conduction": -3.395}}, "edges_in_this_cell's_zone": ["K", "K"], "gap_eV": 1.592, "least_direct_gap_eV": 1.592, "vacuum_rise_from_far_to_facing_side_eV": -0.82, "before_relaxing": {"symbols": ["Se", "Mo", "Te"], "cell": [[3.3536, 0.0, 0.0], [-1.6768, 2.904303, 0.0], [0.0, 0.0, 17.613473]], "positions": [[-0.0, 1.936202, 7.0], [0.0, 0.0, 8.674731], [-0.0, 1.936202, 10.613473]]}, "relaxed": {"symbols": ["Se", "Mo", "Te"], "cell": [[3.423682, 0.0, 0.0], [-1.711841, 2.964995, 0.0], [0.0, 0.0, 17.458476]], "positions": [[-0.0, 1.976664, 7.0], [-0.0, 0.0, 8.606471], [-0.0, 1.976664, 10.458476]]}}, "alignment": "type II or III, which this method doesn't settle. In the free sheets the conduction edge of ZrS₂ is 0.09 eV below the valence edge of MoSeTe, and with the dipole it is 0.38 eV above", "barriers_from_first_into_second_eV": {"electron": 1.217, "hole": -1.605}, "stack": {"principal_strains": [[-0.0155, -0.0155], [0.0162, 0.0162]], "spacing_A": 3.552, "rigid_binding_meV_per_A2": 16.19, "rise_of_second_sheet_by_the_dipole_eV": -0.464, "before_relaxing": {"symbols": ["S", "Zr", "S", "S", "Zr", "S", "S", "Zr", "S", "S", "Zr", "S", "S", "Zr", "S", "S", "Zr", "S", "S", "Zr", "S", "S", "Zr", "S", "S", "Zr", "S", "S", "Zr", "S", "S", "Zr", "S", "S", "Zr", "S", "Se", "Mo", "Te", "Se", "Mo", "Te", "Se", "Mo", "Te", "Se", "Mo", "Te", "Se", "Mo", "Te", "Se", "Mo", "Te", "Se", "Mo", "Te", "Se", "Mo", "Te", "Se", "Mo", "Te", "Se", "Mo", "Te", "Se", "Mo", "Te", "Se", "Mo", "Te", "Se", "Mo", "Te"], "cell": [[12.544737, 0.0, 0.0], [-6.272369, 10.86406, 0.0], [0.0, 0.0, 23.833396]], "positions": [[-1.045395, 9.053384, 7.0], [-3.136185, 9.053384, 8.44146], [-2.09079, 7.242707, 9.88292], [-1.045395, 5.43203, 7.0], [-3.136185, 5.43203, 8.44146], [-2.09079, 3.621353, 9.88292], [2.09079, 7.242707, 7.0], [-0.0, 7.242707, 8.44146], [1.045394, 5.43203, 9.88292], [5.226974, 9.053384, 7.0], [3.136184, 9.053384, 8.44146], [4.181578, 7.242707, 9.88292], [2.09079, 3.621353, 7.0], [-0.0, 3.621353, 8.44146], [1.045394, 1.810677, 9.88292], [5.226974, 5.43203, 7.0], [3.136184, 5.43203, 8.44146], [4.181579, 3.621353, 9.88292], [-4.181579, 7.242707, 7.0], [6.272368, 7.242707, 8.44146], [7.317763, 5.43203, 9.88292], [2.09079, 0.0, 7.0], [0.0, 0.0, 8.44146], [-5.226975, 9.053384, 9.88292], [5.226974, 1.810677, 7.0], [3.136184, 1.810677, 8.44146], [4.181579, -0.0, 9.88292], [8.363158, 3.621353, 7.0], [6.272369, 3.621353, 8.44146], [7.317763, 1.810677, 9.88292], [8.363159, 0.0, 7.0], [6.272369, 0.0, 8.44146], [1.045394, 9.053384, 9.88292], [-1.045395, 1.810677, 7.0], [9.408553, 1.810677, 8.44146], [10.453947, -0.0, 9.88292], [7.064858, 5.741312, 16.833396], [7.547348, 7.691273, 15.226925], [7.064858, 5.741312, 13.37492], [8.029838, 2.398525, 16.833396], [8.512328, 4.348485, 15.226925], [8.029838, 2.398525, 13.37492], [2.722449, 9.919797, 16.833396], [9.477308, 1.005697, 15.226925], [2.722449, 9.919797, 13.37492], [3.687429, 6.577009, 16.833396], [4.169919, 8.52697, 15.226925], [3.687429, 6.577009, 13.37492], [4.652409, 3.234222, 16.833396], [5.134899, 5.184182, 15.226925], [4.652409, 3.234222, 13.37492], [-0.65498, 10.755494, 16.833396], [6.099879, 1.841394, 15.226925], [-0.65498, 10.755494, 13.37492], [0.31, 7.412706, 16.833396], [0.792489, 9.362667, 15.226925], [0.31, 7.412706, 13.37492], [1.274979, 4.069918, 16.833396], [1.757469, 6.019879, 15.226925], [1.274979, 4.069918, 13.37492], [2.239959, 0.727131, 16.833396], [2.722449, 2.677091, 15.226925], [2.239959, 0.727131, 13.37492], [-3.06743, 8.248403, 16.833396], [-2.58494, 10.198364, 15.226925], [-3.06743, 8.248403, 13.37492], [-2.10245, 4.905615, 16.833396], [-1.61996, 6.855576, 15.226925], [-2.10245, 4.905615, 13.37492], [11.407267, 1.562828, 16.833396], [-0.65498, 3.512788, 15.226925], [11.407267, 1.562828, 13.37492], [6.099878, 9.0841, 16.833396], [0.31, 0.17, 15.226925], [6.099878, 9.0841, 13.37492]]}, "relaxed": {"symbols": ["S", "Zr", "S", "S", "Zr", "S", "S", "Zr", "S", "S", "Zr", "S", "S", "Zr", "S", "S", "Zr", "S", "S", "Zr", "S", "S", "Zr", "S", "S", "Zr", "S", "S", "Zr", "S", "S", "Zr", "S", "S", "Zr", "S", "Se", "Mo", "Te", "Se", "Mo", "Te", "Se", "Mo", "Te", "Se", "Mo", "Te", "Se", "Mo", "Te", "Se", "Mo", "Te", "Se", "Mo", "Te", "Se", "Mo", "Te", "Se", "Mo", "Te", "Se", "Mo", "Te", "Se", "Mo", "Te", "Se", "Mo", "Te", "Se", "Mo", "Te"], "cell": [[12.544737, 0.0, 0.0], [-6.272369, 10.86406, 0.0], [0.0, 0.0, 23.907068]], "positions": [[-1.045584, 9.052925, 7.000452], [-3.136587, 9.053994, 8.464156], [-2.088245, 7.240528, 9.939959], [-1.044936, 5.431758, 7.000283], [9.40822, 5.432596, 8.463019], [10.454148, 3.616848, 9.939216], [2.090146, 7.24374, 7.000342], [-0.000247, 7.242472, 8.46391], [1.044909, 5.434677, 9.939473], [5.227488, 9.053804, 7.000098], [3.136235, 9.053199, 8.464313], [4.185442, 7.247038, 9.933301], [2.089033, 3.621346, 7.000029], [-0.000135, 3.620916, 8.464963], [1.044294, 1.81279, 9.942049], [5.227299, 5.432518, 7.00016], [3.135858, 5.431065, 8.462836], [4.178497, 3.623593, 9.930916], [-4.180644, 7.243682, 7.000153], [6.271771, 7.243033, 8.463811], [7.318834, 5.429302, 9.928594], [2.091226, 0.000546, 7.000123], [-0.000221, 0.000217, 8.464236], [7.321605, 9.052942, 9.938243], [5.225786, 1.810525, 7.000158], [3.136288, 1.810417, 8.464496], [4.177638, 0.000223, 9.940531], [8.363469, 3.619596, 7.000056], [6.272821, 3.621386, 8.463471], [7.314218, 1.809091, 9.934724], [8.363881, -0.000907, 7.000178], [6.272986, 5.2e-05, 8.462827], [1.045646, 9.053766, 9.94225], [-1.045599, 1.810679, 7.0], [9.409213, 1.81091, 8.464678], [10.454151, 7.4e-05, 9.942019], [7.066061, 5.741516, 16.906549], [7.546931, 7.692811, 15.322082], [7.062689, 5.743966, 13.498507], [8.030387, 2.398489, 16.906849], [8.513168, 4.349523, 15.322642], [8.033151, 2.401655, 13.493075], [2.722366, 9.91981, 16.905938], [9.478027, 1.00561, 15.320286], [2.720854, 9.919138, 13.486675], [3.68716, 6.576965, 16.906702], [4.168628, 8.526605, 15.321304], [3.68385, 6.573253, 13.494246], [4.652546, 3.233999, 16.907068], [5.134332, 5.18371, 15.32388], [4.655938, 3.231085, 13.496805], [-0.654948, 10.75534, 16.90666], [6.101486, 1.840414, 15.322542], [-0.651405, 10.754438, 13.487884], [0.310096, 7.412806, 16.906507], [0.79269, 9.362126, 15.321146], [0.308868, 7.412421, 13.486107], [1.274849, 4.069442, 16.906387], [1.75603, 6.019124, 15.321566], [1.275898, 4.067231, 13.488166], [2.239848, 0.72696, 16.906198], [2.722628, 2.67595, 15.321142], [2.241699, 0.724859, 13.486576], [-3.067466, 8.248717, 16.906455], [-2.584207, 10.198525, 15.32085], [-3.069024, 8.250826, 13.488195], [-2.102355, 4.905682, 16.906634], [-1.62015, 6.856746, 15.321206], [-2.10212, 4.910309, 13.48917], [11.407513, 1.562787, 16.906055], [-0.655027, 3.513049, 15.319863], [11.407819, 1.564126, 13.485327], [6.099743, 9.08417, 16.906312], [0.309742, 0.170168, 15.319376], [6.095152, 9.083706, 13.489561]]}}, "notes_on_the_results": {"warnings": ["Whatever its alignment is said to be, the junction has next to no gap, by HSE06's or r²SCAN's edges or at the k-points of the strained stack. Electrons can then cross between the sheets, which the stack's coarse k-mesh counts badly, so the dipole, the barriers and the type of alignment are unreliable."]}, "run_times": ["r²SCAN+rVV10 relaxation of a free sheet in VASP, on 9×9 k-points, 2 runs (3 atoms): 276 to 298 s each on 16 vCPUs (Intel Xeon).", "r²SCAN and HSE06 bands of a free sheet in VASP, on 12×12 k-points (3 atoms): 104 s on 16 vCPUs (Intel Xeon).", "r²SCAN bands of a free sheet with spin–orbit coupling in VASP, on 24×24 k-points (3 atoms): 201 s on 16 vCPUs (AMD EPYC).", "r²SCAN and HSE06 bands of a free sheet in VASP, on 18×18 k-points (3 atoms): 312 s on 16 vCPUs (Intel Xeon).", "r²SCAN bands of a free sheet with spin–orbit coupling in VASP, on 36×36 k-points (3 atoms): 416 s on 16 vCPUs (Intel Xeon).", "r²SCAN+rVV10 search for the stack's spacing in VASP, on 2×2 k-points (75 atoms): 1,395 s on 60 vCPUs (Intel Xeon).", "r²SCAN+rVV10 relaxation of the stack in VASP, on 2×2 k-points (75 atoms): 1,315 s on 60 vCPUs (Intel Xeon).", "r²SCAN+rVV10 energy and dipole of the stack in VASP, on 2×2 k-points (75 atoms): 667 s on 60 vCPUs (Intel Xeon).", "r²SCAN+rVV10 energy and dipole of the stack's lower sheet in VASP, on 2×2 k-points (36 atoms): 281 s on 60 vCPUs (AMD EPYC).", "r²SCAN+rVV10 energy and dipole of the stack's upper sheet in VASP, on 2×2 k-points (39 atoms): 1,870 s on 60 vCPUs (AMD EPYC)."]}